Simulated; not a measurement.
{"formula": "SbTeSe", "space_group": "C2/m", "property": "lattice thermal conductivity", "of": {"temperature_K": 600}, "method": {"name": "the phonons' Boltzmann equation with three-phonon, four-phonon and isotope scattering but none by electrons, and wave-like tunnelling between branches, on forces from r²SCAN+rVV10", "program": "The DFT code, phono3py 4.13 and FourPhonon 1.3, with our own scripts for the force constants", "known_error": "In our tests near 300 K, some in PBEsol, crystals that were too anharmonic for this method or had imaginary modes came out at 0.3 to 4 times the measured value."}, "notes": ["Te and Se are ordered here on sites with like surroundings, over which a real sample may mix them at random. The conductivity is the ordered model's. Scattering by disorder is left out, so the disordered alloy's may be several times lower, above all where it mixes unlike masses.", "The supercells' electrons are smeared by 0.2 eV, which weakens any anomaly that comes from the Fermi surface.", "Wavevectors q are in the reciprocal axes of the conventional cell.", "The values leave out spin–orbit coupling."], "caution": "Some of these results are doubtful; see the notes after them.", "structure": {"cell": {"a": 14.282, "b": 4.186, "c": 6.737, "beta": 114.72}, "sites": [["Sb", "4i", 0.2295, 0, 0.2387], ["Te", "4i", 0.4181, 0, 0.0624], ["Se", "4i", 0.1349, 0, 0.4889]], "relaxed_in": "r²SCAN+rVV10", "starting_structure": "a calculated one from the Alexandria database"}, "values": {"conductivity_W_per_m_K": null}, "ground_state": {"method": "r²SCAN+rVV10", "program": "dft", "energy_above_hull_meV_per_atom": 48, "magnetic_order": "none"}, "notes_on_the_results": {"notes": ["The conductivity isn't settled, since at 600 K the calculated widths of its phonons are on average 17.4% of their frequencies, counting none as over 100%, and we trust this perturbation theory only up to 8%. The fitted force constants give no imaginary phonon.", "Much of the heat would pass by tunnelling between modes, which this method overestimates in a crystal of weakly bound layers, chains or molecules. The solution itself came to 0.61 W/(m K), as a mean over directions. That and the figures below may be far off, and count as no values. In our tests, crystals that were too anharmonic mostly came out at 0.4 to 0.9 times their measured conductivities, but CuI at 4 times. The force constants were fitted to the forces in 244 randomly displaced supercells, without the long-range forces of Born charges, which need a gap.", "By direction, the solution came to 0.44 W/(m K) along a, 0.95 along b and 0.43 along c, and its principal values are 0.42, 0.47 and 0.95. The lowest lies 27° from c. The lowest isn't settled, since much of it is tunnelling between modes, which this method overestimates across weakly bound layers or chains.", "In r²SCAN+rVV10 the crystal has no gap, or one of under 0.1 eV. Heat that electrons carry, which is most of a good metal's, is left out, and so is their scattering of phonons. In our test, InAs, InSb and black phosphorus, whose calculated gaps are under 0.1 eV, came within 13% of their measured conductivities. Cu, TiC and θ-TaN came within 15% of the lattice's part in published calculations that have that scattering, but W was 4 times as high. Al was about 2 to 3.5 times as high as published even without it. TiN, HfN, TaC and NbC, which were checked for their high values, were 4 to 9 times as high as published lattice parts.", "The heat capacity is 1.35 MJ/(m³ K). In displacements as large as classical thermal motion's, the cubic forces are 28% of the harmonic ones. The strongest bonds set that figure, which says little of a loosely held atom. Over all the modes, most of which carry little heat, the phonons' widths are on average 17.4% of their frequencies. Four-phonon collisions make 21% of the scattering of those that carry the heat.", "Half of the heat is carried by phonons below 26 cm⁻¹, and nine tenths below 67, in a spectrum that reaches 227 and whose widest gap runs from 165 to 213. Half is carried by free paths of over 8.0 nm, in modes that hold 1.3% of the heat capacity. Half is carried by phonons that are faster than 1.6 km/s, and half by those that live longer than 4.8 ps. These medians follow whichever modes still carry the heat, so more scattering can raise them.", "By frequency, in steps of 20 cm⁻¹ from zero, the shares of the heat are 37, 39, 12, 5, 2 and 2%, with 3% above 120. By branch, counted from the lowest at each wavevector, the first 6 carry 32, 30, 22, 3, 3 and 2%, and the other 12 together 8%.", "These are the 8 modes with the largest shares of the heat on this mesh of 2,090 wavevectors, each with its number of equivalent wavevectors, its frequency, speed and lifetime, and their joint share: branch 3 at q = (0, 0, 1/11), ×2, 11 cm⁻¹, 2.3 km/s, 50 ps, 2.3%; branch 1 at q = (0, 0, 1/11), ×2, 9 cm⁻¹, 2.1 km/s, 34 ps, 1.4%; branch 1 at q = (1/5, 1/19, −1/11), ×4, 10 cm⁻¹, 1.9 km/s, 24 ps, 1.4%; branch 2 at q = (0, 1/19, 0), ×2, 9 cm⁻¹, 2.1 km/s, 36 ps, 1.3%; branch 3 at q = (0, 1/19, 1/11), ×4, 20 cm⁻¹, 3.0 km/s, 9.3 ps, 1.2%; branch 1 at q = (0, 1/19, 1/11), ×4, 8 cm⁻¹, 1.6 km/s, 31 ps, 1.2%; branch 2 at q = (1/5, 1/19, 0), ×4, 12 cm⁻¹, 2.2 km/s, 16 ps, 1.1%; branch 2 at q = (0, 1/19, 1/11), ×4, 10 cm⁻¹, 1.6 km/s, 30 ps, 1.1%. The modes nearest Γ also stand for the longer waves that the mesh misses, so their shares, and those of the lowest frequencies, depend on the mesh. The four-phonon rates are sampled at random, so the lifetime and share of a mode that is scattered mostly that way can be far off.", "It would be 24% higher without four-phonon scattering, the same with one isotope of each element, and 2% lower by relaxation times, which treat every collision as resisting the flow. Tunnelling between modes gives 25% of it, or 0.15 W/(m K), which is left out of the shares of the heat above. Our own correction for the longest sound waves, which phono3py's mesh samples poorly, gives 7% of the conductivity. In grains of 100 nm, whose walls scatter every phonon, it is 0.55 W/(m K), or 90% as much. Of the heat in those grains, tunnelling aside, half is carried below 29 cm⁻¹ and nine tenths below 72, and the lowest three branches carry 82%. Tunnelling isn't calculated again for the mean values without four-phonon scattering, with one isotope of each element and in grains, but is held at 0.15 W/(m K).", "By the fitted force constants, the lowest optical mode at Γ is 41 cm⁻¹, moving the atoms mostly along b, with 74% of its kinetic energy on Sb and 26% on Te; and the lowest mode of the waves that double the cell, at q = (1, 0, 1/2), is 17 cm⁻¹, with 40% of its kinetic energy on Sb, 37% on Te and 23% on Se. Under 40 cm⁻¹ the fit can be off by tens of cm⁻¹, and can hide a weak instability.", "At 600 K its phonons are strongly damped. Heat then also shifts their frequencies, which is left out, and can change the value by a third or more.", "A separate calculation of its harmonic spectrum, by frozen waves, found no imaginary mode at its own wavevectors.", "The remaining notes are on the crystal's structure and ground state.", "The ground state's bands, in r²SCAN+rVV10, touch or overlap only slightly, and that functional can close a real gap."]}, "run_times": {"this_property": ["Drawing of randomly displaced supercells: 1 s on 4 vCPUs (Intel Xeon).", "r²SCAN+rVV10 single point, 248 runs: from 9 s (18 atoms, 24 k-points) to 63 s (30 atoms, 24 k-points) on 16 vCPUs (AMD EPYC), summing to 86 min.", "phono3py and FourPhonon, phonon Boltzmann transport with three-phonon scattering and randomly sampled four-phonon processes, after a fit of force constants to given forces (6 atoms, 2,090 three-phonon q-points): 5.7 min on 16 vCPUs (AMD EPYC).", "Together these used 24 vCPU-hours."]}}